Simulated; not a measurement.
{"material": "Fm-3m HfO₂(110), distorted by relaxation, on Fm-3m Pt(110), which rearranged", "what": "A dielectric film's permittivity, and the inverse capacitance of its ideal interface, calculated in r²SCAN+rVV10", "check_against_measurements": "The interface capacitance from this method failed its check against measurements, so it is only an ideal, abrupt interface's and shouldn't be taken for a real device's. On six measured capacitors it did worse than guessing, being about 60 m²/F too low for two of amorphous Al₂O₃, for which sapphire stood in, and from 7 too low to 9 too high for the others. The permittivities were far better than guessing, but also missed the bars that were set beforehand: the static one through a few crystals with soft modes, and the electronic one narrowly.", "cell": {"method": "Both lattices are from r²SCAN+rVV10 in VASP, and the electrode is strained to fit the film. This is the pair's smallest fit, whose faces needn't be those that would grow. The learned potential PET-MAD, with D3's dispersion, relaxed 32 placings and chose the endings and how the two lie. r²SCAN+rVV10 in our DFT code then relaxed the stack to 0.01 eV/Å, within any symmetry that it nearly had, and with the electrode's last 3 Å held where that potential left it. The DFT runs have no spin. It wasn't searched for unstable modes, and nothing tests whether the two would react.", "film": {"bulk_lattice_lengths_A": [5.038, 5.038, 5.038], "atoms": 72, "thickness_between_outer_atoms_A": 21.0, "plane_at_the_interface_before_relaxing": "2 Hf and 4 O"}, "electrode": {"bulk_lattice_lengths_A": [3.935, 3.935, 3.935], "atoms": 21, "thickness_between_outer_atoms_A": 7.8, "plane_at_the_interface_before_relaxing": "3 Pt", "strain_in_the_plane": "+4.5% and +4.5%"}, "shortest_distance_across": "2.02 Å, from the electrode's Pt to the film's O"}, "warnings": ["Some of these results are doubtful; see the notes after them."], "definitions": "The permittivity is along the film's normal. For a film of thickness t, 1/C per area is t/(ε ε₀) plus this one interface's inverse capacitance, and a capacitor's other interface adds its own. t counts from where the film would begin if all its atoms had the density of its middle, and each Å by which that plane is moved into the film adds 11.29/ε m²/F. A negative value only means that the film acts thinner than t. The added oxide thickness is the same quantity in Å of SiO₂. The electrode's imperfect screening is included. A small part of that, the Fermi level's rise within its bands, was worked out from its levels outside the program. Here t counts from 1.27 Å above the electrode's highest atom. Our DFT code's own output counts t from the input's dielectric_boundary, midway between the two sides, and lacks that small part, so it prints another value.", "with_relaxed_ions": {"method": "r²SCAN+rVV10, on 5×4 k-points with 0.15 eV of Gaussian smearing. A charged sheet over the film draws in 3×10¹² electrons per cm², and the values come from a straight line through the potential's change in the film. The ions relax in its field, at 0 K, with the film free along its normal and in shear but clamped in its plane. Constant forces cancel those that the first relaxation left.", "program": "Our DFT code (PAW, 500 eV)", "known_error": "The permittivity was a median of 4% from measurements at room temperature, on 39 crystals, but four of the five measured above 30 came out 18 to 110% too high. The inverse capacitance failed its check, and in trials on about 40 stacks a thicker film, a tighter relaxation or an electrode's finer k-mesh moved it by up to 0.8 m²/F, but for one that then fell into another structure.", "warnings": ["Some of these results are doubtful; see the notes after them."], "why_null": "The film is too thin or uneven for one permittivity, which varies by 19% in its middle.", "errors_from_the_lines_bend_and_any_leak_alone": {"permittivity": 10.0, "inverse_capacitance_m2_per_F": 0.4}, "static_permittivity": null, "inverse_interface_capacitance_m2_per_F": -0.5, "added_oxide_thickness_A": -0.2, "notes_on_the_results": {"warnings": ["The gate stack's results may be inaccurate because the permittivity varies by 18.8% near the middle of the film. Use a thicker film of one material.", "So high a permittivity rests on a soft mode, and is very sensitive to the lattice and the temperature."]}}, "with_frozen_ions": {"method": "r²SCAN+rVV10, on 5×4 k-points with 0.15 eV of Gaussian smearing. A charged sheet over the film draws in 3×10¹² electrons per cm², and the values come from a straight line through the potential's change in the film. The ions are frozen.", "program": "Our DFT code (PAW, 500 eV)", "known_error": "The permittivity was 5% too high on average, against 36 measured crystals. This inverse capacitance wasn't compared with measurements. A k-mesh twice as fine moved it by up to 0.3 m²/F on ten electrodes. VASP repeated it within 0.5 on five of the six stacks that had a value in both codes.", "errors_from_the_lines_bend_and_any_leak_alone": {"permittivity": 0.002, "inverse_capacitance_m2_per_F": 0.01}, "electronic_permittivity": 4.7, "inverse_interface_capacitance_m2_per_F": 0.9, "added_oxide_thickness_A": 0.3}, "bulk_crystal": {"method": "The dielectric response of the film's bulk crystal in r²SCAN+rVV10, along the film's normal, at 0 K and in a fixed cell", "program": "our DFT code", "known_error": "Against measurements, the electronic value was 5% too high on average (41 crystals). The static one was a median of 5% off (43), but up to 60% too high where a mode is soft, and over three times too high in rutile.", "pressure_at_this_lattice_GPa": 1.4, "static_permittivity": 31.9, "electronic_permittivity": 4.93}, "structure": {"about": "As relaxed above. The first 72 atoms are the film's.", "cell_in_the_plane_A": [[0.0, 5.038], [-7.125, 0.0]], "symbols": "Hf O O Hf O O Hf O O Hf O O Hf O O Hf O O Hf O O Hf O O Hf O O Hf O O Hf O O Hf O O Hf O O Hf O O Hf O O Hf O O Hf O O Hf O O Hf O O Hf O O Hf O O Hf O O Hf O O Hf O O Pt Pt Pt Pt Pt Pt Pt Pt Pt Pt Pt Pt Pt Pt Pt Pt Pt Pt Pt Pt Pt", "positions_A": "-2.13 2.73 35.94; -3.96 3.72 36.05; -7.58 1.32 35.87; -7.62 5.46 34.11; -2.52 1.45 34.32; -1.97 3.97 34.32; -2.29 2.98 32.43; -7.45 4.33 32.26; -3.96 1.94 32.10; -4.02 0.42 30.78; -2.01 1.63 30.52; -2.42 4.15 30.74; -2.19 2.74 28.78; -3.83 3.90 28.52; -0.21 1.46 28.60; -3.93 0.22 26.99; -2.32 1.49 27.16; -1.93 4.01 26.80; -2.11 2.83 25.13; -4.05 4.05 25.32; -3.68 1.54 24.96; -3.84 0.34 23.28; -1.88 1.55 23.11; -2.23 4.07 23.50; -1.99 2.80 21.50; -3.55 4.10 21.28; -3.99 1.56 21.62; -3.78 5.34 19.62; -2.11 1.60 19.85; -1.76 4.14 19.36; -1.91 2.80 17.83; -3.94 4.00 18.00; -3.49 1.44 17.72; -3.65 0.14 16.12; -1.92 1.42 15.74; -2.00 4.00 16.24; -5.93 2.63 35.95; -7.66 3.57 36.72; -4.44 1.30 36.38; -4.13 5.22 34.72; -5.64 1.55 34.11; -6.07 4.05 34.46; -5.80 2.94 32.45; -4.14 4.35 32.73; -7.70 1.89 32.73; -0.45 0.30 30.49; -6.03 1.62 30.80; -5.55 4.09 30.49; -5.71 2.81 28.83; -0.53 3.96 29.00; -4.14 1.42 28.99; -0.35 0.29 26.92; -5.52 1.51 26.78; -5.92 4.01 27.14; -5.64 2.76 25.16; -0.12 4.06 24.94; -0.50 1.54 25.30; -0.26 0.28 23.32; -5.77 1.53 23.52; -5.43 4.07 23.10; -5.54 2.90 21.42; -0.45 4.15 21.62; -0.03 1.63 21.33; -7.30 5.42 19.71; -5.39 1.68 19.41; -5.66 4.27 19.95; -5.43 2.57 17.54; -6.98 3.85 17.51; -0.39 1.38 17.87; -0.32 0.19 16.05; -5.57 1.02 16.19; -4.72 3.47 15.74; -0.63 5.02 6.00; -5.38 0.83 6.99; -5.38 3.35 8.57; -5.43 0.78 9.89; -5.38 3.17 11.21; -4.83 0.51 12.62; -4.83 3.01 13.77; -3.00 1.66 6.00; -0.63 2.51 6.99; -0.63 5.03 8.57; -0.64 2.57 9.90; -0.72 5.09 11.08; -7.18 1.92 12.86; -7.08 4.40 13.52; -5.38 3.34 6.00; -3.00 4.18 6.99; -3.01 1.67 8.57; -3.08 4.24 9.88; -2.94 1.79 11.18; -2.53 4.04 12.75; -2.53 1.50 13.72"}, "notes_on_the_results": {"warnings": ["In the film's middle, bonds have changed by 0.14 Å rms and the spacing by +2.9%. So it is no longer quite the named crystal.", "The electrode's bonds have changed by 0.17 Å rms since it was joined, so it may no longer have the named structure."]}, "run_times": ["structure search with the learned potential PET-MAD and D3 (93 atoms): 296 s on 16 vCPUs (AMD EPYC).", "r²SCAN+rVV10 relaxation of the stack in our DFT code (93 atoms): 1,016 s on 16 vCPUs (AMD EPYC).", "r²SCAN+rVV10 gating of the stack with frozen ions in our DFT code (93 atoms): 683 s on 16 vCPUs (AMD EPYC).", "r²SCAN+rVV10 gating of the stack with relaxed ions in our DFT code (93 atoms): 4,055 s on 32 vCPUs (AMD EPYC).", "r²SCAN+rVV10 dielectric response of the bulk crystal in our DFT code (3 atoms): 16 s on 16 vCPUs (AMD EPYC)."]}